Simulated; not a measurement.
{"defect": "Cl in place of O", "place": "1.5 Å from the electrode's outer plane at interface 1", "stack": "orthorhombic Hf₀.₅Zr₀.₅O₂ between TiN(111) electrodes with 5.6 more O per nm²", "series": ["Cl in place of O, in a stack of orthorhombic Hf₀.₅Zr₀.₅O₂ between TiN(111) electrodes with 5.6 more O per nm², by its depth", "Impurities in place of O at interface 1, in a stack of orthorhombic Hf₀.₅Zr₀.₅O₂ between TiN(111) electrodes with 5.6 more O per nm², by the element", "Cl in place of O at the interface, for orthorhombic Hf₀.₅Zr₀.₅O₂ between electrodes, by the electrode"], "model": "The clean cell has 374 atoms and an area of 160 Å², with sides of 15.2 and 10.5 Å. It repeats the electrode and the oxide with no vacuum, so it's a shorted capacitor with two interfaces, whose outer planes of metal are 18.1 Å apart. The electrode is 7 atomic planes of rock-salt TiN(111), ending in Ti. It's strained by +1.6% and +1.3% in the plane, to fit the oxide, which has r²SCAN's lattice. The oxide has 9 O atoms beyond its formula for each interface. Its interior is polarised across the layers, from interface 2 towards interface 1, and its planes of Hf and Zr alternate. From interface 1 to 2, its planes of 12 cations have 20, 24, 25, 24, 24, 24 and 21 O atoms before, between and after them. The oxide's first layer at interface 1 is polarised the other way, which makes a head-to-head wall about 5 Å in, with an extra O atom. The learned potential PET-MAD annealed its faces from 2200 K, with springs that kept the electrode whole and the layers from mixing. r²SCAN took the lowest of 3 such stacks, tried 14 local disturbances on it (none of the last round lowered it by over 0.06 eV), and relaxed its atoms and period. It is one model, and a real interface has many structures. The Zr atoms at the head-to-head wall can trap electrons, which then count in the charge state of a defect beside them.", "method": "Plane-wave PAW DFT, with waves that fade out about a cutoff of 510 eV and end at 561, a shifted 2×2×1 k-mesh and 0.2 eV of Gaussian smearing, extrapolated to none. The meta-GGA r²SCAN relaxed all the atoms. The screened hybrid HSE06, the meta-GGA LAK and the GGA PBEsol are single points on its structures. Each functional's last run had a search for lower electronic states, and a free spin unless a note says otherwise. A hybrid gives the oxide the widest gap of these, and is the least suited to the metal. The learned potential PET-MAD relaxed 11 starts at this site. r²SCAN relaxed 2 of the resulting forms. Before r²SCAN's lowest form was chosen, another learned potential relaxed 64 distortions of the best so far, which gave no new form to try. The lattice is the clean stack's. Every formation energy includes r²SCAN's step to a 4×4×1 mesh, which is +0.05 eV. The oxide's band edges are its bulk's in the same functional, lined up by the potential at its inner atoms. The cell is neutral, so any charge on the defect comes from the electrodes, whose Fermi level sets it. Every value is for this cell's 6.3 × 10¹³ defects per cm², with no correction to a lone defect. Inside the oxide that density favours smaller charges, lowers a positive defect's levels and raises a negative one's. No value has vibrations or temperature.", "known_errors": "Against 10 measured barriers for electrons, in stacks with stoichiometric interfaces, HSE06 was 1.34 eV off on average (42% of their size), mostly too low. That failed our check, as it did no better between like cases than predicting no change. Against 8 measured barriers for electrons, in stacks with oxidised interfaces, HSE06 was 0.80 eV off on average (25% of their size), mostly too low. That failed our check, as it did no better between like cases than predicting no change. A defect's shift of the barrier had the measured sign in 9 of 9 cases in HSE06, as a median over sites, though 7 of those medians were under 0.1 eV. No formation energy or size of a shift was checked. Where this model's barriers differ from a real gate's, a defect inside the oxide can take another charge there, and its energy differs by about its charge times that. In r²SCAN, doubling the cell's area (at one k-point) lowered the formation energies of charged defects inside the oxide by 0.07 to 0.21 eV in HfO₂ (four cases, averaging 3.5% of their mean size) and by 0.4 to 0.5 eV in SiO₂ (three, 23%). It moved two in amorphous Al₂O₃ by −0.1 and +0.7 eV, the second of which had rebuilt the small cell's glass, and two at an interface by up to 0.06 eV. A harder search, from other random starts, agreed within 0.02 eV in 22 of 23 sampled cases, and lowered one O vacancy in a glass by 1.4 eV (23%). Both used only PET-MAD. Further starts from another learned potential lowered 5 of 50 cases by over 0.1 eV, by a median of 0.4 eV (19%) and up to 4.8, and the method says whether this case had those. No search annealed, so a lower form can still be missed, above all in a glass.", "notes": ["In LAK, r²SCAN and PBEsol the oxide's inner atoms hold a little charge at the Fermi level, in the tails of the electrode's states or in states of their own.", "The clean oxide has filled states of its own in its gap, 1.1 eV under the Fermi level in r²SCAN.", "With a free spin HSE06 makes a false magnet of this electrode (0.19 μB on its average atom), so its values here have no spin."], "conventions": "A formation energy exchanges atoms with Cl₂ molecules and O₂ molecules. Edges and peaks count from the Fermi level, and the near atoms' places from the defect, with z rising through the oxide from interface 1 to 2. The barrier runs from the Fermi level to the oxide's conduction edge. The bands' shift fades towards a far electrode because the two are shorted. The barrier's shift follows that of the bands back to the nearer interface, and a positive one raises the electrode's effective work function. A peak is one in the density of Kohn–Sham states on the oxide's atoms near the defect, between −5 and +2.8 eV, and isn't a charge transition level. An orbital of both spins that lay wholly on those atoms would count as two states.", "the_site_in_the_clean_stack_in_r²SCAN": [{"atom": "O146", "bonds_angstrom": ["Hf 2.10", "Ti 2.16", "Ti 2.31", "Hf 2.35", "Ti 2.39"], "bader_charge": -1.44}], "formation_energy_eV": {"HSE06": 5.29, "LAK": 5.85, "r²SCAN": 5.41, "PBEsol": 4.89}, "electron_barrier_of_the_clean_interface_eV": {"HSE06": 0.32, "LAK": 0.12, "r²SCAN": 0.15, "PBEsol": 0.09}, "shift_of_that_barrier_eV": {"HSE06": -0.1, "LAK": -0.05, "r²SCAN": -0.05, "PBEsol": -0.04}, "agreement_of_the_functionals": {"formation_energy": "the same sign in all, with a spread of 0.96 eV, or 18% of its mean size", "shift_of_the_barrier": "the same sign in all, with a spread of 0.06 eV, or 100% of its mean size"}, "relaxed_structure": {"r²SCAN": {"bonds_angstrom": {"Cl375": {"Ti127": 2.35, "Hf159": 2.41, "Ti128": 2.47, "Hf157": 2.56, "Ti131": 2.63}}, "largest_move_of_a_host_atom_angstrom": {"within 5 Å": 0.29, "beyond": 0.1}, "near_atoms_angstrom": {"Cl375": [0.0, 0.0, 0.0], "Ti127": [-1.42, -0.93, -1.64], "Hf159": [1.73, 0.77, 1.49], "Ti128": [0.3, 1.88, -1.57], "Hf157": [-1.08, -1.68, 1.59], "Ti131": [1.89, -1.04, -1.51], "O182": [0.15, -0.24, 2.72], "O145": [-2.82, 0.06, -0.31], "O361": [-1.25, -2.57, -0.26], "O359": [-1.22, 2.71, -0.31], "N107": [-1.22, 0.9, -2.63], "O360": [3.11, -0.18, 0.04], "N106": [0.28, -1.76, -2.58], "O181": [0.29, 2.26, 2.23], "O357": [2.09, 2.42, 0.04], "N111": [1.82, 0.81, -2.53], "O171": [-2.44, -0.27, 2.29]}}}, "other_minima_without_the_electronic_search": {"r²SCAN": [{"eV_higher": 0.15, "bonded_to": "two Hf and two Ti"}]}, "electrons": {"HSE06": {"oxide_edges_nearest_the_defect_in_the_clean_stack_eV": {"valence": -5.24, "conduction": 0.32}, "those_edges_as_the_layer_of_defects_shifts_them_eV": {"valence": -5.3, "conduction": 0.27}, "peaks_that_it_adds_in_that_gap": "none found", "bader_electrons_gained_by_the_electrode": 0.51, "bader_charges": {"Cl375": -0.83, "Ti127": 1.67, "Hf159": 2.67, "Ti128": 1.66, "Hf157": 2.39, "Ti131": 1.69}, "their_changes_from_the_clean_stack": {"Ti127": -0.13, "Hf159": -0.05, "Ti128": -0.09, "Hf157": -0.18, "Ti131": -0.09}, "shift_of_the_oxide's_bands_eV_by_distance_from_that_interface": {"4 Å": -0.06, "7 Å": -0.07, "9 Å": -0.05, "12 Å": -0.05, "15 Å": -0.03}}, "LAK": {"oxide_edges_nearest_the_defect_in_the_clean_stack_eV": {"valence": -4.46, "conduction": 0.12}, "those_edges_as_the_layer_of_defects_shifts_them_eV": {"valence": -4.49, "conduction": 0.09}, "peaks_that_it_adds_in_that_gap": "none found", "bader_electrons_gained_by_the_electrode": 0.48, "bader_charges": {"Cl375": -0.85, "Ti127": 1.71, "Hf159": 2.68, "Ti128": 1.69, "Hf157": 2.38, "Ti131": 1.71}, "their_changes_from_the_clean_stack": {"Ti127": -0.11, "Hf159": -0.05, "Ti128": -0.08, "Hf157": -0.2, "Ti131": -0.08}, "spin_on_the_near_atoms_muB": 0.0, "shift_of_the_oxide's_bands_eV_by_distance_from_that_interface": {"4 Å": -0.03, "7 Å": -0.04, "9 Å": -0.03, "12 Å": -0.03, "15 Å": -0.02}}, "r²SCAN": {"oxide_edges_nearest_the_defect_in_the_clean_stack_eV": {"valence": -4.3, "conduction": 0.15}, "those_edges_as_the_layer_of_defects_shifts_them_eV": {"valence": -4.34, "conduction": 0.12}, "peaks_that_it_adds_in_that_gap": "none found", "bader_electrons_gained_by_the_electrode": 0.48, "bader_charges": {"Cl375": -0.83, "Ti127": 1.65, "Hf159": 2.62, "Ti128": 1.63, "Hf157": 2.34, "Ti131": 1.66}, "their_changes_from_the_clean_stack": {"Ti127": -0.12, "Hf159": -0.05, "Ti128": -0.08, "Hf157": -0.18, "Ti131": -0.09}, "spin_on_the_near_atoms_muB": 0.0, "shift_of_the_oxide's_bands_eV_by_distance_from_that_interface": {"4 Å": -0.03, "7 Å": -0.04, "9 Å": -0.03, "12 Å": -0.03, "15 Å": -0.02}}, "PBEsol": {"oxide_edges_nearest_the_defect_in_the_clean_stack_eV": {"valence": -3.78, "conduction": 0.09}, "those_edges_as_the_layer_of_defects_shifts_them_eV": {"valence": -3.8, "conduction": 0.07}, "peaks_that_it_adds_in_that_gap": "none found", "bader_electrons_gained_by_the_electrode": 0.44, "bader_charges": {"Cl375": -0.8, "Ti127": 1.57, "Hf159": 2.5, "Ti128": 1.55, "Hf157": 2.26, "Ti131": 1.58}, "their_changes_from_the_clean_stack": {"Ti127": -0.11, "Hf159": -0.05, "Ti128": -0.08, "Hf157": -0.15, "Ti131": -0.08}, "spin_on_the_near_atoms_muB": 0.0, "shift_of_the_oxide's_bands_eV_by_distance_from_that_interface": {"4 Å": -0.02, "7 Å": -0.03, "9 Å": -0.02, "12 Å": -0.02, "15 Å": -0.02}}}, "run_times": ["search of the defect's forms with the learned potential PET-MAD (374 atoms): 516 s on 16 vCPUs (AMD EPYC).", "relaxation with r²SCAN, 3 runs (374 atoms): 123 to 996 s each on 32 vCPUs (AMD EPYC, Intel Xeon).", "single point with r²SCAN, 4 runs (374 atoms): 611 to 1,902 s each on 32 vCPUs (AMD EPYC, Intel Xeon).", "relaxations with a learned potential, and not DFT (374 atoms): 14 s on one shared H100.", "single point with HSE06, 3 runs (374 atoms): 134 to 2,319 s each on one H200.", "single point with LAK, 2 runs (374 atoms): 1,137 to 3,141 s each on 32 vCPUs (AMD EPYC, Intel Xeon).", "single point with PBEsol, 2 runs (374 atoms): 508 to 1,245 s each on 32 vCPUs (AMD EPYC, Intel Xeon)."]}